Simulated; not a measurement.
{"formula": "Cs3MnZr7Cl20", "space_group": "R-3c", "property": "Bader charges", "method": {"name": "r²SCAN+rVV10, with Bader's analysis of the density", "program": "our DFT code", "known_error": "In our tests on over 100 crystals, our DFT code's and VASP's mean charges of an element differed by 0.01 e in the median, and by about 0.3 e at most, in perchlorates, where our DFT code's match a calculation with all the electrons."}, "notes": ["Sites are numbered by element in the order of the structure's list, and are given only where an element's atoms differ by 0.05 e or more.", "A Bader charge is not an oxidation state: in a salt it's usually smaller, and in an alloy it also counts how the atoms share the space.", "Our own script averages the atoms' charges, and gives any maximum of the density on a bond between two like atoms of a non-metal or metalloid to those atoms.", "The remaining notes are on the crystal's structure and ground state.", "The gap of a halide in r²SCAN+rVV10 is typically 25 to 35% too narrow, by our tests."], "values": {"mean_charges_e": {"Cs": 0.89, "Mn": -2.02, "Zr": 1.93, "Cl": -0.71}, "charges_of_unlike_sites_e": {"Zr1": 2.4, "Zr2": 1.85, "Cl1": -0.69, "Cl2": -0.64, "Cl3": -0.77, "Cl4": -0.7, "Cl5": -0.72}, "mean_basin_volumes_Å3": {"Cs": 36.5, "Mn": 20.4, "Zr": 13.7, "Cl": 30.1}}, "structure": {"cell": {"a": 12.791, "c": 35.066}, "sites": [["Cs", "18d", 0.5, 0, 0], ["Mn", "6b", 0, 0, 0], ["Zr", "6a", 0, 0, 0.25], ["Zr", "36f", 0.0032, 0.1547, 0.0399], ["Cl", "12c", 0, 0, 0.1798], ["Cl", "18e", 0.1856, 0, 0.25], ["Cl", "18e", 0.6611, 0, 0.25], ["Cl", "36f", 0.0033, 0.1648, 0.9149], ["Cl", "36f", 0.0044, 0.4973, 0.1667]], "relaxed_in": "r²SCAN+rVV10", "starting_structure": "a calculated one from the Materials Project"}, "ground_state": {"method": "r²SCAN+rVV10", "program": "our DFT code", "energy_above_hull_meV_per_atom": 3, "magnetic_order": "none"}, "run_times": {"this_property": ["Our DFT code, r²SCAN+rVV10 single point with Bader charges (62 atoms, 3×3×3 k-mesh): 75 s on 16 vCPUs (AMD EPYC)."]}}